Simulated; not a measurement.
{"formula": "Ba3Pd3Zn2", "space_group": "Cmcm", "property": "orbital make-up of the electronic states", "method": {"name": "r²SCAN, with Löwdin's projections of the states", "program": "our DFT code", "known_error": "In our tests on 61 crystals, our DFT code and VASP agreed within 0.05 eV on a centre and 1 point on a share nine times in ten, but another choice of orbitals often changes a share by 10 to 60% of itself, and typically moves a centre by 0.1 eV, or by 0.3 for an early metal's d and 0.7 for a metal's p."}, "notes": ["Our DFT code projects the states on free atoms' orbitals, made orthogonal by Löwdin's method, and our own script averages over energy, so counts and shares are approximate.", "A shell's centre is the mean energy of the middle 80% of its filled states, over all its element's atoms, and its marks are the means around their 10% and 90% points. Its count includes its share of the bonds, so a formally empty shell has one too.", "In our tests against measurement (in arXiv:1505.05245 and arXiv:2007.11150), r²SCAN put the d states of Zn and Cd 1.6 to 3.2 eV too high.", "Energies are from the Fermi level, and states are counted down to −12 eV, or −17 for Ba 5p and Zn 3d. A shell may have gaps between its marks, so its centre is a mean and needn't be a level. Weight in a distant band can pull a mark far out, and the centre too.", "Densities of states are of both spins, and are converged to about 5%, except beside narrow peaks and in dips. Those at the Fermi level are averaged over about 0.1 eV, so beside a steep edge they take in its tail.", "The empty d shell of Ba is projected on for the shares, and not for the counts.", "The d shell of Ba is wide enough to take in part of the neighbours' states, so its weight at the Fermi level can be too high.", "These states are calculated without spin–orbit coupling, which would split Ba 5p."], "caution": "Some of these results are doubtful; see the notes after them.", "values": {"filled_shells": {"Ba 5p": {"electrons_per_atom": 6.0, "centre_eV": -13.98, "lower_mark_eV": -14.3, "upper_mark_eV": -13.7}, "Pd 4d": {"electrons_per_atom": 9.7, "centre_eV": -2.75, "lower_mark_eV": -3.4, "upper_mark_eV": -2.1}, "Zn 3d": {"electrons_per_atom": 10.0, "centre_eV": -7.31, "lower_mark_eV": -7.4, "upper_mark_eV": -7.2}}, "states_at_the_fermi_level_per_eV_per_atom": 0.42, "mean_states_per_eV_per_atom_in_ranges_from_the_fermi_level": {"−1.5 to 0 eV": 0.37, "−0.3 to 0 eV": 0.35, "0 to 0.3 eV": 0.5, "0 to 1.5 eV": 0.68}, "shares_at_the_fermi_level_percent": {"Ba 5d": 51, "Pd 4d": 9, "the rest": 40}, "states_at_the_fermi_level_per_eV_per_atom_of_its_element": {"Ba 5d": 0.56, "Pd 4d": 0.099, "Zn 3d": 0.005}}, "structure": {"cell": {"a": 4.614, "b": 11.76, "c": 15.603}, "sites": [["Ba", "4c", 0, 0.1299, 0.25], ["Ba", "8f", 0, 0.4139, 0.1054], ["Pd", "4c", 0, 0.8073, 0.25], ["Pd", "8f", 0, 0.1314, 0.039], ["Zn", "8f", 0, 0.2875, 0.5896]], "relaxed_in": "r²SCAN", "starting_structure": "a calculated one from the Alexandria database"}, "ground_state": {"method": "r²SCAN", "program": "our DFT code", "energy_above_hull_meV_per_atom": 34, "magnetic_order": "none"}, "notes_on_the_results": {"notes": ["Within 1.5 eV of the Fermi level the density of states, per eV and atom and averaged over about 0.1 eV, is highest (0.96) at the upper end of that range. Within 1.5 eV of the Fermi level it is lowest (0.21) at −0.95 eV.", "The rest of the states lies in shells that aren't named, such as most elements' outer s, or in no orbital, as between the atoms. At the Fermi level it is so large that the named shells are a poor description. Most metals' empty p shells aren't projected on, so their neighbours' counts and shares take in part of that weight."]}, "run_times": {"this_property": ["Our DFT code, r²SCAN single point with density of states, 2 runs (16 atoms, 192 k-points, 1,125-point k-mesh for the density of states): 2.0 to 2.1 min each on 16 vCPUs (Intel Xeon).", "Of these, the runs added for the analysis of the shells (methods run: r²SCAN) used 33 vCPU-minutes.", "Of these, the runs added for the analysis of the Fermi level (methods run: r²SCAN) used 32 vCPU-minutes.", "A calculation may also rest on runs that weren't added for it."]}}